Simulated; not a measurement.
{"formula": "TlScSiS4", "space_group": "P2_1/m", "property": "spin–orbit splittings at the band edges", "method": {"name": "r²SCAN with spin–orbit coupling", "program": "dft", "known_error": "In our tests on 11 semiconductors with no atom heavier than tellurium, r²SCAN's split-off energies were typically 5% under the measured ones (in Carrier and Wei, arXiv:cond-mat/0403409), while its gaps are usually too narrow, and its spin splittings have had only one test against measurement (Sakano et al., arXiv:1205.3005)."}, "notes": ["The bands, and so the gap, were made self-consistent with spin–orbit coupling, with no atom moved.", "The crystal has an inversion, which with time reversal keeps every level twofold, so no band's spins are split.", "Coordinates of k are in the reciprocal axes of the conventional cell.", "The remaining notes are on the crystal's structure and ground state.", "The gap in r²SCAN is typically 20 to 30% too narrow, by our tests."], "structure": {"cell": {"a": 6.153, "b": 6.546, "c": 8.621, "beta": 108.23}, "sites": [["Tl", "2e", 0.2471, 0.25, 0.0625], ["Sc", "2e", 0.2221, 0.25, 0.5493], ["Si", "2e", 0.7688, 0.25, 0.6624], ["S", "2e", 0.546, 0.25, 0.4218], ["S", "2e", 0.5701, 0.25, 0.8204], ["S", "4f", 0.0029, 0.0008, 0.697]], "relaxed_in": "r²SCAN", "starting_structure": "a calculated one from the Alexandria database"}, "values": {"r²SCAN_gap_without_the_coupling_eV": 2.25, "r²SCAN_gap_with_the_coupling_eV": 2.2, "valence_top_at": "near k = (0.17, 0, −0.08)", "conduction_bottom_at": "near k = (0.1, 0, −0.29)", "valence_spin_splitting_meV": 0, "valence_spin_splitting_coefficient_α_eV_Å": 0, "conduction_spin_splitting_meV": 0, "conduction_spin_splitting_coefficient_α_eV_Å": 0}, "ground_state": {"method": "r²SCAN", "program": "dft", "energy_above_hull_meV_per_atom": 34, "magnetic_order": "none"}, "notes_on_the_results": {"notes": ["Without the coupling, neither edge is a threefold level that lies clear of the other bands, so no split-off energy is given."]}, "run_times": {"this_property": ["r²SCAN+SOC single point with band energies (14 atoms, 30 k-points, with a search for the band edges over many further k-points): 15 s on 16 vCPUs (Intel Xeon)."]}}